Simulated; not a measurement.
{"property": "adsorption energy", "adsorbate": "W(CO)6", "adsorbate_name": "hexacarbonyltungsten", "adsorbate_formula": "C6O6W", "surface": "TiN(111), with a full layer of O in the places of the next N, and H on one O in three", "series": ["Adsorption of compounds of W on TiN(111), with a full layer of O in the places of the next N, and H on one O in three, changing the ligands", "Adsorption of W(CO)6 on the metals, nitrides and oxides that meet in selective deposition, changing the surface", "Adsorption of W(CO)6 on TiN(111), changing how the surface is ended"], "definition": "The energy of the slab with one adsorbate, less those of the relaxed clean slab and the free adsorbate, so that a negative one means binding. It has no zero-point, thermal or spin–orbit term.", "method": "Plane-wave PAW DFT, with a dipole correction and Gaussian smearing of 0.2 eV, extrapolated to none. r²SCAN+rVV10 relaxed the slabs at a cutoff of 570 eV with a shifted 2×2 mesh, and their energies are single points with a shifted 3×3 mesh. rev-vdW-DF2 and vdW-DF2 each relaxed the lowest structure and its references again, with no search of its own (so a looser form may be lower in it) and with the slab scaled to its own lattice, at 510 eV (570 for vdW-DF2). The free adsorbate is in a box, at Γ with 0.01 eV of smearing, relaxed from a conformer that the learned potential OrbMol chose. The DFT code's cutoffs are the middle of a smooth edge, and its single points have its search for lower electronic states. The slab's runs have no spin, and that with the adsorbate was tested for a magnetic state.", "slab": "The slab was cut from the bulk crystal, with 7 atomic layers, of which 4 are Ti. The lowest 3 are held at the bulk's places. A held layer of O covers its back. Its cell has 48 Ti, 36 N, 24 O and 4 H, and one adsorbate on one side, which is 1.08 per nm².", "search": "The learned potential PET-MAD with D3 and another learned potential proposed poses from 240 starts and 64 further moves. DFT took a few steps in 10 trials, and went on to relax 4. The search was for the whole molecule, and didn't look for its reactions, whose products may lie much lower. Starts were put in contact, so a barrier may lie between the gas and a structure here.", "known_errors": "This sort of face wasn't checked against measurements. On others r²SCAN+rVV10 mostly bound small adsorbates too strongly, with mean errors of 23% for atoms, radicals and CO on bare metals, 31% for other molecules there and 41% on bare conducting compounds. Against the RPA on its own structures, on Cu, Ru, Mo and TiN, r²SCAN+rVV10 bound molecules more strongly by 0.42 eV on average (44%, in 38 cases), and atoms and radicals by 0.45 eV (12%, in 17). rev-vdW-DF2 did so by 21% and 13%. In 70 random cases, two searches that were at least as thorough as this one differed by over 0.05 eV in five (by up to 1.2 eV, or about 50%), and in a sixth only one of them found a minimum with the molecule whole. So a lower structure is missed in a few per cent or more. In 25 cases, 1.3 to 2 times the area moved the energy by 0.02 eV on average (1%), and 0.19 at most. On ten metallic faces two more held layers moved CO's and O's energies by 0.06 eV on average (2%), and by 0.13 at most.", "notes": ["The full, ordered layer is an idealised ending."], "adsorption_energy_eV": {"r²SCAN+rVV10": -0.53, "rev-vdW-DF2": -0.46, "vdW-DF2": -0.5}, "agreement": "The 3 functionals agree on the sign. They span 0.07 eV, or 13% of r²SCAN+rVV10's value.", "log10_of_the_desorption_rate_per_s": {"about": "Only an estimate, which takes the binding energy for the barrier. Its prefactor of 1e16 per second is assumed, and could be off by two or three powers of ten. Each 0.1 eV of error in the energy is about another, and r²SCAN+rVV10 mostly binds too strongly, so the true rate is probably higher, and may lie outside the range. A reaction may come first.", "150 °C": {"r²SCAN+rVV10": 10, "range_over_the_functionals": [10, 11]}, "300 °C": {"r²SCAN+rVV10": 11, "range_over_the_functionals": [11, 12]}}, "in_r²SCAN+rVV10": {"geometry": {"about": "A bond here is a distance within 0.4 Å of the sum of two covalent radii, or 0.3 Å with H.", "binding": "No atom of it is within bonding distance of the surface. It accepts 3 hydrogen bonds.", "hydrogen_bonds_ang": [{"surface O–H···O": 1.95}, {"surface O–H···O": 1.96}, {"surface O–H···O": 1.97}], "height_of_its_lowest_O_over_the_outermost_O_ang": 2.92, "largest_move_in_the_slab_but_for_H_ang": {"O": 0.02}, "shortest_distance_to_its_periodic_images_ang": 5.78}, "parts_of_the_energy_eV": {"straining_the_slab": 0.01, "straining_the_adsorbate": 0.01, "between_its_periodic_images_without_the_slab": -0.01, "joining_the_two_in_those_shapes": -0.54}, "rVV10's_term_within_the_whole_eV": -0.32, "bader_charges_e": {"net_on_the_adsorbate's_atoms": 0.0, "at_its_closest_bonds_before_and_after": {"surface H (which had bonds to 1 O)": [0.61, 0.63], "adsorbate O (which had bonds to 1 C)": [-1.17, -1.19]}}, "dipole_of_the_free_adsorbate_debye": 0.0, "work_function_clean_and_covered_eV": [3.53, 3.22], "other_relaxed_structures": [{"binding": "No atom of it is within bonding distance of the surface, and it has no ordinary hydrogen bond.", "energy_from_the_same_zero_eV": -0.51}], "structure": {"about": "In Å, from the slab's nearest atom, with z along the outward normal.", "cell_ang": [[10.347, 0.0, 0.0], [-5.174, 8.961, 0.0], [0.0, 0.0, 31.0]], "adsorbate": ["W -2.58 1.40 3.71", "C -4.04 0.57 2.55", "O -4.87 0.09 1.92", "C -4.02 2.26 4.89", "O -4.83 2.74 5.54", "C -2.56 3.07 2.53", "O -2.55 4.02 1.90", "C -2.60 -0.27 4.90", "O -2.61 -1.21 5.56", "C -1.14 0.54 2.55", "O -0.31 0.04 1.92", "C -1.12 2.22 4.88", "O -0.30 2.68 5.54"], "nearest_atoms_of_the_slab": ["H 0.00 0.00 0.00", "H -5.22 0.01 0.00", "H -2.61 4.52 0.00", "O -0.02 0.03 -0.96", "O -5.20 0.03 -0.96", "O -2.61 4.52 -0.96", "O -2.61 1.52 -1.04", "O -0.02 3.02 -1.05", "O -2.61 -1.46 -1.05", "O -5.20 3.02 -1.05"]}}, "as_the_other_functionals_relaxed_it": {"rev-vdW-DF2": {"lattice_longer_by_percent": 0.1, "distance_from_its_C_to_H_ang": 2.85}, "vdW-DF2": {"lattice_longer_by_percent": 2.5, "distance_from_its_C_to_H_ang": 2.93}}, "orbital_levels_from_the_vacuum_eV": {"about": "An empty level within 1.2 eV of the vacuum is left out.", "r²SCAN+rVV10": {"free_adsorbate": {"highest_filled": -6.6, "lowest_empty": -2.74}}}, "runs_below": "They are those on the slab with its adsorbate, and any that ran out of memory. The references' had like inputs, and are left out with their warnings. The first steps were stopped after six on purpose, which the DFT code can call a failure.", "run_times": ["relaxations with a learned potential, and not DFT (125 atoms): 53 s on one shared H100.", "search for poses with the learned potential PET-MAD-S 1.6.0 and D3 (125 atoms): 1,688 s on 16 vCPUs (AMD EPYC).", "r²SCAN+rVV10 first steps from several poses in the DFT code, 3 runs (125 atoms): 674 to 1,508 s each on 8 vCPUs (AMD EPYC, Intel Xeon).", "r²SCAN+rVV10 relaxation, 4 runs (125 atoms): 84 to 237 s each on 8 vCPUs (AMD EPYC).", "r²SCAN+rVV10 single point (125 atoms): 3,878 s on 16 vCPUs (Intel Xeon).", "r²SCAN+rVV10 single point, 2 runs (125 atoms): 615 to 1,026 s each on 8 vCPUs (AMD EPYC, Intel Xeon).", "run in the DFT code that needed more memory: 444 s on 8 vCPUs (AMD EPYC).", "rev-vdW-DF2 relaxation (125 atoms): 672 s on 8 vCPUs (Intel Xeon).", "rev-vdW-DF2 single point (125 atoms): 175 s on 8 vCPUs (AMD EPYC).", "vdW-DF2 relaxation (125 atoms): 657 s on 8 vCPUs (AMD EPYC).", "vdW-DF2 single point (125 atoms): 170 s on 16 vCPUs (Intel Xeon)."]}